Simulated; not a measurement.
{"formula": "MgMnSbO6", "space_group": "P-31c", "property": "magnetic ordering temperature, exchange couplings and magnons", "method": {"name": "r²SCAN linear response, with a classical Monte Carlo", "program": "The DFT code and UppASD 6.0.2"}, "notes": ["The spins are turned slightly, with all the electrons free to relax, and the energy is mapped on E = −Σ J e·e over pairs of unit vectors, so a positive J favours parallel spins.", "The response leaves out the U with which the crystal was relaxed.", "The Curie–Weiss temperature is much rougher than an ordering temperature, and can have the wrong sign where couplings compete.", "A coupling's neighbours are the number of such pairs that an atom of its first site has, on average.", "The values leave out spin–orbit coupling.", "The remaining notes are on the crystal's structure and ground state.", "r²SCAN+U can choose the wrong magnetic order, or give one to a crystal that really has none."], "caution": "Some of these results are doubtful; see the notes after them.", "values": {"curie_temperature_K": 298, "mean_field_temperature_K": 362, "curie_weiss_temperature_K": 362, "model_keeps_the_order": true, "magnon_bandwidth_meV": 122, "spin_wave_stiffness_meV_Å2": 490, "exchange_stiffness_pJ_per_m": 4.1, "mean_spins_with_what_they_induce_μB": {"Mn": 2.0}, "chief_couplings": [{"pair": "Mn–Mn", "distance_Å": 5.05, "neighbours": 6, "J_meV": 6.24}, {"pair": "Mn–Mn", "distance_Å": 5.26, "neighbours": 6, "J_meV": 7.83}, {"pair": "Mn–Mn", "distance_Å": 8.75, "neighbours": 2, "J_meV": 1.15}, {"pair": "Mn–Mn", "distance_Å": 8.75, "neighbours": 6, "J_meV": -0.08}, {"pair": "Mn–Mn", "distance_Å": 8.87, "neighbours": 6, "J_meV": 0.62}, {"pair": "Mn–Mn", "distance_Å": 8.87, "neighbours": 6, "J_meV": -0.07}, {"pair": "Mn–Mn", "distance_Å": 10.1, "neighbours": 6, "J_meV": 0.45}, {"pair": "Mn–Mn", "distance_Å": 10.1, "neighbours": 6, "J_meV": -0.2}, {"pair": "Mn–Mn", "distance_Å": 10.1, "neighbours": 6, "J_meV": 0.15}]}, "structure": {"cell": {"a": 5.049, "c": 8.756}, "sites": [["Mg", "2b", 0, 0, 0], ["Mn", "2c", "1/3", "2/3", 0.25], ["Sb", "2d", "2/3", "1/3", 0.25], ["O", "12i", 0.0133, 0.3585, 0.1319]], "relaxed_in": "r²SCAN+U (U = 1.7 eV on Mn)", "starting_structure": "a calculated one from the Alexandria database"}, "ground_state": {"method": "r²SCAN+U", "program": "dft", "energy_above_hull_meV_per_atom": 150, "magnetic_order": "ferromagnetic"}, "notes_on_the_results": {"notes": ["An oxide or a halide without a gap is often a false metal, whose couplings can be far from the real crystal's.", "In this calculation it is a metal. The moment on O (0.10 μB) counts as induced, and not as a spin. Induced moments are by Hirshfeld's partitioning.", "All of one atom's couplings add up to: Mn +93.7 meV. The model fades them out between 12 and 24 Å, and each sum is of the faded ones, though the chief couplings are given whole.", "In the model this order is stable against every small turn, so no spiral, canting or other order lies lower.", "The magnons are from linear spin-wave theory without anisotropy. Their stiffness is the geometric mean of three principal values that run from 380 to 800 meV Å². The higher magnons would be broadened by the electrons' spin flips.", "The response is on a k-mesh of 600 points, with a smearing of 0.1 eV.", "A metal's distant couplings converge slowly. In our test on 142 metals of up to 16 atoms, by the force theorem, a k-mesh 1.5 times as fine, with the couplings faded out by 36 Å, changed the mean-field temperature by a median 1%. It changed those stiffnesses and magnon speeds that we would give as values by a median 3%, and one in ten by over 14%, and it reversed the order's stability against small turns in 9 of the metals.", "The remaining notes are on the crystal's structure and ground state.", "The crystal comes out as a metal with its U, which suits insulators: a U favours moments, and an order of charges or orbitals that would open a gap can be missed."]}, "run_times": {"this_property": ["r²SCAN single point (18 atoms, 75 k-points, spin-polarised, light settings): 18 s on 4 vCPUs (AMD EPYC).", "r²SCAN single point with exchange couplings (18 atoms, 600 k-points, spin-polarised): 9.4 min on 4 vCPUs (Intel Xeon).", "UppASD, classical Heisenberg Monte Carlo temperature scan with the model's ground state and spin waves (2 spins and 592 couplings per cell, supercells of some thousands of spins): 6.5 min on 2 vCPUs (AMD EPYC).", "Together these used 52 vCPU-minutes."]}}